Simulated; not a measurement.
{"formula": "K2Sm2IrO7", "space_group": "R-3c", "property": "phonon spectrum", "method": {"name": "harmonic phonons by finite displacements in r²SCAN", "program": "Our DFT code for the forces and phonopy 4.13 for the interpolation, with our own scripts for the force constants and sums", "known_error": "In our tests of r²SCAN on magnetic insulators, mostly with a U, the highest optical frequency at Γ, without any longitudinal shift, was typically 1% from the measured one and at worst 35% (17 crystals), and the entropy, which lacks the spins' part, up to 22% too low (4)."}, "notes": ["The force constants are from frozen waves at 6 distinct wavevectors, on a superlattice that is at least 11 Å across.", "Its magnetic state has less symmetry than its space group, as has any distortion that comes with it, which can split modes, and where it makes two kinds of one named point, the softer is listed.", "The LO–TO splitting is from Born charges and ε∞ found by perturbation theory in our DFT code with PBEsol+U, on the crystal as relaxed in PBEsol+U, with a U of 2.5 eV on Ir, so the longitudinal modes and the highest frequency are less sure than the rest.", "The sums over the modes are given whether or not the crystal survives to each temperature, and leave out anharmonicity, thermal expansion and the spins' part.", "The sums also lack the part of the 4f electrons that are held in the core.", "An instability between the calculated wavevectors could be missed, as could a weak one to a uniform strain.", "The Debye temperature is that of a Debye spectrum with the same mean frequency, and can lie far from the usual one, which rests on the sound waves.", "The dispersion's lines are in the reciprocal axes of the conventional cell, and run from Γ up to the wave that doubles the primitive cell. A point with * is interpolated, which is least sure for the lowest branches, and can make a real mode imaginary. At ζ = 0 the longitudinal modes have their shift for that direction. The moments make some equivalent directions unlike. Each line is only one of those, and its indices don't say which.", "Wavevectors q are in the reciprocal axes of the conventional cell.", "Our tests of these vibrations against measurement had no crystal with a partly filled 4f shell in the core.", "The values leave out spin–orbit coupling.", "The remaining notes are on the crystal's structure and ground state.", "Sm is calculated as trivalent, with its 4f electrons held in the core, so their moment and levels are left out. Its PAW file is pslibrary's, regenerated with an added f projector that was set by agreement with VASP.", "Sm's empty 4f level may really lie below the conduction band, and narrow the gap.", "The ground state's values with spin–orbit coupling are our DFT code's without it, plus the changes that VASP finds in r²SCAN, since our DFT code can't add it with our PAW files that hold 4f electrons in the core.", "The magnetic orders were compared without spin–orbit coupling, which is strong on Ir, and can change which is lowest.", "r²SCAN can choose the wrong magnetic order, or give one to a crystal that really has none."], "caution": "The crystal's structure or ground state is in some doubt; see the notes after the results.", "values": {"has_imaginary_modes": false, "highest_frequency_cm-1": 708, "optical_frequencies_at_gamma_cm-1": [54, 54, 86, 86, 90, 90, 95, 104, 110, 113, 113, 139, 139, 139, 150, 150, 150, 151, 158, 163, 163, 172, 172, 185, 186, 190, 190, 194, 194, 205, 213, 214, 216, 229, 229, 282, 284, 287, 289, 290, 291, 331, 367, 381, 382, 382, 384, 384, 392, 402, 427, 433, 434, 435, 435, 542, 572, 572, 573, 574, 599, 599, 601, 601, 615, 622, 666, 707, 708], "frequencies_at_zone_boundary_cm-1": {"q = (0, 0, 3/2)": [35, 35, 35, 35, 67, 67, 89, 89, 89, 89, 104, 104, 126, 126, 126, 126, 151, 151, 151, 151, 152, 152, 168, 168, 168, 168, 184, 184, 192, 192, 192, 192, 218, 218, 221, 221, 221, 221, 284, 284, 287, 287, 290, 290, 368, 368, 382, 382, 384, 384, 389, 389, 424, 424, 434, 434, 435, 435, 573, 573, 573, 573, 600, 600, 600, 600, 605, 605, 670, 670, 708, 708], "q = (0, 1/2, 1)": [44, 65, 71, 74, 78, 79, 89, 91, 96, 101, 102, 104, 104, 105, 115, 122, 125, 125, 127, 134, 150, 151, 159, 173, 173, 175, 182, 189, 197, 197, 197, 200, 201, 205, 206, 214, 222, 226, 286, 293, 294, 295, 295, 297, 339, 345, 370, 382, 388, 390, 407, 411, 420, 421, 422, 432, 469, 482, 524, 541, 574, 581, 584, 600, 608, 608, 610, 615, 667, 678, 697, 699], "q = (1/2, 0, 1/2)": [54, 54, 72, 72, 81, 82, 90, 91, 95, 95, 102, 103, 111, 111, 117, 117, 126, 126, 128, 128, 149, 149, 165, 165, 175, 175, 187, 187, 193, 193, 201, 201, 208, 208, 213, 213, 218, 218, 291, 292, 294, 294, 296, 297, 342, 342, 376, 376, 391, 392, 410, 412, 420, 420, 425, 425, 475, 475, 534, 535, 576, 576, 591, 591, 608, 608, 614, 614, 673, 673, 702, 702]}, "dispersion_cm-1": {"(ζ, 0, 0)": {"ζ = 0": [0, 0, 0, 54, 55, 86, 86, 90, 95, 96, 105, 110, 113, 113, 139, 139, 139, 150, 150, 151, 151, 158, 163, 165, 172, 175, 185, 186, 190, 190, 194, 205, 213, 214, 214, 216, 229, 229, 282, 284, 288, 290, 291, 298, 331, 367, 381, 383, 383, 384, 392, 402, 427, 433, 434, 435, 435, 446, 542, 572, 572, 573, 574, 599, 600, 601, 615, 622, 653, 666, 707, 708], "ζ = 3/4*": [42, 47, 61, 62, 76, 89, 91, 92, 96, 99, 102, 107, 113, 115, 118, 124, 131, 136, 137, 139, 150, 155, 161, 161, 168, 173, 184, 187, 192, 197, 198, 204, 207, 209, 210, 220, 221, 227, 286, 289, 289, 293, 298, 299, 342, 355, 375, 384, 385, 387, 401, 402, 416, 422, 431, 431, 464, 466, 542, 553, 571, 573, 584, 586, 600, 606, 622, 637, 655, 665, 707, 707], "ζ = 3/2": [44, 65, 70, 74, 78, 79, 89, 91, 97, 101, 102, 104, 104, 106, 115, 122, 125, 125, 127, 134, 150, 151, 159, 173, 173, 175, 182, 189, 196, 197, 197, 200, 202, 205, 206, 214, 222, 226, 288, 294, 294, 294, 296, 298, 339, 344, 370, 383, 391, 392, 408, 412, 420, 420, 420, 432, 468, 483, 524, 542, 574, 581, 584, 600, 608, 608, 610, 615, 667, 678, 701, 703]}, "(ζ, ζ, 0)": {"ζ = 0": [0, 0, 0, 54, 54, 86, 86, 90, 95, 96, 105, 110, 113, 113, 139, 139, 139, 150, 150, 151, 151, 158, 163, 165, 172, 175, 185, 186, 190, 190, 194, 205, 213, 214, 214, 216, 229, 229, 282, 284, 288, 290, 291, 299, 331, 367, 381, 382, 382, 384, 392, 402, 427, 433, 434, 435, 435, 447, 542, 572, 572, 573, 574, 599, 600, 601, 615, 622, 653, 666, 707, 708], "ζ = 1/3*": [60, 61, 72, 76, 80, 85, 88, 89, 89, 91, 98, 99, 111, 112, 112, 112, 127, 128, 128, 129, 152, 152, 154, 155, 181, 182, 193, 194, 198, 199, 200, 203, 204, 206, 207, 211, 213, 215, 292, 292, 296, 297, 298, 299, 339, 339, 374, 374, 402, 403, 405, 405, 417, 417, 426, 427, 476, 477, 530, 530, 570, 570, 593, 593, 600, 600, 647, 647, 654, 655, 701, 701], "ζ = 1/2": [44, 65, 70, 74, 78, 79, 89, 91, 97, 101, 102, 104, 104, 106, 115, 122, 125, 125, 127, 134, 150, 151, 160, 173, 173, 175, 182, 189, 196, 197, 197, 200, 202, 205, 206, 214, 222, 226, 288, 294, 294, 294, 296, 298, 339, 344, 370, 383, 391, 392, 408, 412, 420, 420, 420, 432, 468, 483, 524, 542, 574, 581, 584, 600, 608, 608, 610, 615, 667, 678, 701, 703]}, "(0, 0, ζ)": {"ζ = 0": [0, 0, 0, 54, 54, 86, 86, 90, 90, 98, 105, 110, 113, 113, 139, 139, 139, 150, 150, 151, 151, 158, 163, 163, 172, 173, 185, 186, 190, 190, 194, 194, 205, 213, 214, 227, 229, 229, 282, 284, 287, 289, 290, 291, 366, 367, 381, 382, 382, 384, 384, 402, 411, 427, 433, 434, 435, 435, 572, 572, 573, 574, 593, 599, 599, 601, 601, 615, 655, 666, 707, 708], "ζ = 3/4*": [18, 18, 34, 48, 48, 87, 87, 90, 90, 93, 100, 108, 117, 117, 135, 135, 144, 150, 150, 151, 151, 157, 165, 165, 171, 171, 185, 185, 190, 190, 193, 193, 209, 215, 216, 224, 226, 227, 283, 284, 287, 288, 290, 291, 367, 367, 381, 382, 384, 384, 384, 397, 418, 427, 433, 434, 435, 435, 572, 573, 573, 573, 597, 599, 599, 600, 600, 611, 661, 670, 707, 708], "ζ = 3/2": [35, 35, 35, 35, 67, 67, 89, 89, 89, 89, 104, 104, 126, 126, 126, 126, 151, 151, 151, 151, 152, 152, 168, 168, 168, 168, 184, 184, 192, 192, 192, 192, 218, 218, 221, 221, 221, 221, 284, 284, 287, 287, 290, 290, 368, 368, 382, 382, 384, 384, 389, 389, 424, 424, 434, 434, 435, 435, 573, 573, 573, 573, 600, 600, 600, 600, 605, 605, 670, 670, 708, 708]}}, "density_of_states": {"bin_width_cm-1": 40, "percent_of_modes": [0, 6, 14, 10, 11, 10, 0, 8, 3, 6, 8, 3, 0, 3, 6, 5, 3, 3]}, "mean_frequency_cm-1": 297, "mean_frequency_by_element_cm-1": {"K": 150, "Sm": 131, "Ir": 196, "O": 402}, "debye_temperature_of_the_mean_frequency_K": 570, "widest_gap_cm-1": 53, "branch_groups": [{"branches": 38, "range_cm-1": [0, 229], "kinetic_energy_percent": {"K": 31, "Sm": 30, "O": 26, "Ir": 12}}, {"branches": 6, "range_cm-1": [282, 300], "kinetic_energy_percent": {"O": 93}}, {"branches": 14, "range_cm-1": [331, 483], "kinetic_energy_percent": {"O": 94}}, {"branches": 12, "range_cm-1": [524, 678], "kinetic_energy_percent": {"O": 95}}, {"branches": 2, "range_cm-1": [697, 708], "kinetic_energy_percent": {"O": 100}}], "zero_point_energy_meV_per_atom": 55.3, "vibrational_free_energy_meV_per_atom": {"50 K": 55, "100 K": 53, "200 K": 40, "298 K": 19, "600 K": -84, "1000 K": -278}, "vibrational_entropy_J_per_K_mol_atoms": {"50 K": 2.2, "100 K": 7.4, "200 K": 16.9, "298 K": 24.4, "600 K": 40.0, "1000 K": 52.3}, "isochoric_heat_capacity_J_per_K_mol_atoms": {"50 K": 4.6, "100 K": 10.4, "200 K": 17.1, "298 K": 20.4, "600 K": 23.6, "1000 K": 24.4}, "isochoric_specific_heat_at_298_K_J_per_g_K": 0.358, "mean_on_site_force_constant_N_per_m": {"K": 58, "Sm": 200, "Ir": 735, "O": 181}, "rms_displacement_along_one_axis_at_298_K_Å": {"K": 0.112, "Sm": 0.076, "Ir": 0.065, "O": 0.098}, "rms_displacement_along_one_axis_at_0_K_Å": {"K": 0.057, "Sm": 0.033, "Ir": 0.027, "O": 0.06}, "rms_displacement_by_axis_at_298_K_Å": {"K": {"c": 0.085, "perpendicular to c": 0.124}, "Sm": {"c": 0.072, "perpendicular to c": 0.078}, "Ir": {"c": 0.073, "perpendicular to c": 0.061}, "O": {"c": 0.091, "perpendicular to c": 0.101}}}, "structure": {"cell": {"a": 5.635, "c": 37.738}, "sites": [["K", "12c", 0, 0, 0.0869], ["Sm", "12c", 0, 0, 0.191], ["Ir", "6b", 0, 0, 0], ["O", "6a", 0, 0, 0.25], ["O", "36f", 0.0121, 0.4226, 0.1938]], "relaxed_in": "r²SCAN", "starting_structure": "a calculated one from the Materials Project"}, "ground_state": {"method": "r²SCAN", "program": "our DFT code", "energy_above_hull_meV_per_atom": 0, "magnetic_order_without_4f_moments": "antiferromagnetic"}, "notes_on_the_results": {"notes": ["The optical frequencies at Γ are without the shift of the longitudinal modes, which takes none above the highest.", "The zone's boundary is listed only where a wave doubles the cell. The softest mode there has 45% of its kinetic energy on Sm, 30% on Ir and 16% on O, and moves the atoms mostly perpendicular to c.", "The forces are those of its calculated antiferromagnetic order at 0 K.", "The remaining notes are on the crystal's structure and ground state.", "Without a U, the gap in r²SCAN of a compound with moments on an open d shell can be several times too narrow."]}, "run_times": {"this_property": ["Our DFT code, r²SCAN single point, 173 runs (spin-polarised): from 92 s (48 atoms, 96 k-points) to 9.8 min (96 atoms, 48 k-points) on 16 vCPUs, summing to 11 h.", "Our DFT code, PBEsol+U single point, 3 runs (48 atoms, spin-polarised): from 27 s (18 k-points) to 79 s (96 k-points) on 16 vCPUs (AMD EPYC), summing to 2.6 min.", "Our DFT code, PBEsol+U relaxation (48 atoms, 30 k-points, spin-polarised, 6 steps): 2.4 min on 16 vCPUs (AMD EPYC).", "Our DFT code, PBEsol+U single point with band energies, 2 runs (48 atoms, 60 k-points, spin-polarised): 79 s (bands at 31 k-points) and 2.5 min (bands at 89 k-points) on 16 vCPUs (AMD EPYC).", "Our DFT code, PBEsol+U DFPT permittivity and Born charges with their ground state (48 atoms, 60 k-points, 160-point k-mesh for the field's response in a reduced basis, spin-polarised): 31 min on 32 vCPUs (Intel Xeon).", "phonopy, phonon spectrum and thermal properties from given force constants (24 atoms): 10 s on 4 vCPUs (AMD EPYC).", "phonopy, phonon density of states from given force constants (24 atoms): 5 s on 4 vCPUs (AMD EPYC).", "phonopy, phonon dispersion from given force constants (24 atoms): 2 s on 4 vCPUs (AMD EPYC).", "Together these used 195 vCPU-hours."]}}